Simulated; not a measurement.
{"formula": "Cu2SiTe3", "space_group": "Cc", "property": "point defect", "of": {"defect": "interstitial H"}, "method": {"name": "DD-RSH-CAM supercell at one k-point, with the atoms held where r²SCAN+rVV10 left them after a search in PBEsol, and corrected for its size", "program": "VASP 6.6.1, with our DFT code for the band gap and the permittivities, and pydefect 0.10.1 for the correction", "known_error": "Hydrogen's levels were 0.13 eV from measured ones on average in eight semiconductors."}, "notes": ["Those differ slightly, which adds to the error of any difference between the runs, and can by itself fail a check.", "Charges from +1 to −1 were calculated, in a supercell of 48 atoms whose images lie 11.0 Å apart. There, at one mean-value k-point, away from Γ, VASP relaxed twelve defect structures with PBEsol, and then, with r²SCAN+rVV10, the best at each charge that the defect held. A relaxation stops, often at its first step in the second functional, once it is predicted to gain under 4 meV more in the first or 8 meV in the second, and that gain is counted. One that runs out of steps may have up to 50 meV left. The size correction (after Kumagai and Oba) uses a static permittivity of 11.8 to 14.0 by axis, from our DFT code's perturbation theory with r²SCAN. That functional gives this crystal a direct gap of only 0.52 eV, so the permittivity is a rough one, from a coarse k-mesh that avoids the points of high symmetry.", "Only its likeliest places were calculated, so a lower one may have been missed. Only the nearest neighbours are listed, so longer bonds may be left out.", "A shallow level's depth isn't the hybrid's own, since the model takes its mass and permittivity from the study in r²SCAN.", "The remaining notes are on the crystal's structure and ground state.", "The ground state's two gaps alone don't show whether spin–orbit coupling has inverted the bands.", "r²SCAN+rVV10 puts Cu's and Ag's filled d levels too high, so such a compound's gap is typically 0.6 to 1.1 eV too narrow, and can close.", "With spin–orbit coupling a gap in r²SCAN+rVV10 is usually too narrow, unless the bands are inverted, so it needn't be nearer the real one than the gap without."], "caution": "Some of these results are doubtful; see the notes after them.", "structure": {"cell": {"a": 7.191, "b": 12.532, "c": 7.208, "beta": 108.97}, "sites": [["Cu", "4a", 0, 0.0851, 0], ["Cu", "4a", 0.0127, 0.2534, 0.5045], ["Si", "4a", 0.0219, 0.415, 0.0201], ["Te", "4a", 0.3799, 0.084, 0.1345], ["Te", "4a", 0.3858, 0.2481, 0.6329], ["Te", "4a", 0.391, 0.4151, 0.1265]], "relaxed_in": "r²SCAN+rVV10", "starting_structure": "a calculated one from the Materials Project"}, "values": {"host_band_gap_eV": 0.94, "stable_charges": [0, -1], "transition_levels": [{"charges": "0/-1", "above_valence_band_eV": 0.03, "below_conduction_band_eV": 0.92, "kind": "shallow acceptor"}]}, "ground_state": {"method": "r²SCAN+rVV10", "program": "our DFT code", "energy_above_hull_meV_per_atom": 21, "magnetic_order": "none"}, "notes_on_the_results": {"notes": ["VASP then ran DD-RSH-CAM on three of the defect's structures and on the perfect cell, with the atoms held. Those are the states that were stable in r²SCAN or might become so, and the hybrid hasn't tested any other charge. The valence-band top is the perfect cell's highest level, moved by r²SCAN's step from its k-point to the true top, and the gap of 0.9 eV is DD-RSH-CAM's by our DFT code. These values leave out spin–orbit coupling, which narrows the ground state's gap by 0.15 eV. DD-RSH-CAM's share of exact exchange falls from 100% at short range to 7% at long range, which is the inverse of the crystal's electronic permittivity, and is half way between at 0.4 Å. In our tests DD-RSH-CAM gives Cu₂O its measured gap, but makes those of CuCl, CuBr and CuI 0.5 to 0.8 eV too wide.", "As the Fermi level rises through the gap, the defect's charge goes from 0 to −1. (0/−1) is shallow: no deeper state of its hole was found, and a hydrogen-like model with a calculated band mass of 0.32 free-electron masses binds it by roughly 0.027 eV. No positive state was found to be stable in the gap (though the crossing (+1/−1) lies only 0.12 eV inside the valence band).", "Counting from the valence-band top, the study from r²SCAN+rVV10's energies, in HSE06's gap of 0.9 eV, has (0/−1) shallow, about 0.027 eV from the valence-band top by a hydrogen-like model.", "At a charge of −1, it has 1 Si at 1.46 Å, and one Si atom has moved 0.9 Å towards it.", "In DD-RSH-CAM some of the charge is in a band at a charge of 0, so that state is left out.", "These further numbers aren't settled. A state at a charge of 0 isn't counted, since some of the charge is in a band. If it is counted, then by DD-RSH-CAM's own states, at +1, 0 and −1, (0/−1) lies 0.12 eV above the valence-band top. The energy of so spread a hole depends on the cell. At its one k-point, the perfect crystal's highest filled level lies 0.07 eV below the valence-band top, and the hole gains up to 0.12 eV by exchange with itself.", "The remaining notes are on the crystal's structure and ground state.", "Only estimates put some other structures of this formula higher, so one may still be lower. They rest on stored DFT results in our DFT code's r²SCAN, shifted by a fit to the scale of our DFT code's r²SCAN+rVV10. Only the shift depends on structures that a learned potential relaxed."]}, "run_times": {"this_property": ["Our DFT code, r²SCAN DFPT permittivity and Born charges with their ground state (12 atoms, 135 k-points, further k-points of its own for the field's response): 14 min on 4 vCPUs (Intel Xeon 6975P-C).", "Our DFT code, RPA@r²SCAN dielectric matrix at one q-point with its ground state (12 atoms, 3 k-points, 1,281 empty bands, 150 eV screening cutoff): 45 s on 16 vCPUs (AMD EPYC).", "Our DFT code, DD-RSH-CAM single point, 2 runs (12 atoms, 60 k-points): 4.4 to 5.3 min each on 16 vCPUs.", "Our DFT code, DD-RSH-CAM's screened stand-in single point with band energies (12 atoms, 60 k-points, bands at 4 k-points): 7.4 min on 16 vCPUs (AMD EPYC).", "Our DFT code, r²SCAN single point (12 atoms, 36 k-points): 15 s on 4 vCPUs (Intel Xeon 6975P-C).", "Our DFT code, r²SCAN single point (12 atoms, 135 k-points): 18 s on 16 vCPUs (AMD EPYC).", "Our DFT code, r²SCAN single point with band energies (12 atoms, 80 k-points, bands at 146 k-points): 3 s on one H100 GPU.", "Our DFT code, r²SCAN single point with band energies (12 atoms, 80 k-points, bands at 37 k-points): 42 s on 4 vCPUs (Intel Xeon Platinum 8488C).", "Our DFT code, r²SCAN single point with band energies (12 atoms, 80 k-points, bands at 15 k-points): 9 s on 16 vCPUs (AMD EPYC).", "Our DFT code, HSE06 single point with band energies (12 atoms, 60 k-points, bands at 4 k-points): 4.3 min on 16 vCPUs (AMD EPYC).", "Our DFT code, HSE06 single point (12 atoms, 60 k-points): 3.3 min on 16 vCPUs (AMD EPYC).", "Our DFT code, r²SCAN single point with band energies (12 atoms, 4×4×4 k-mesh, bands at 4 k-points): 17 s on 4 vCPUs (Intel Xeon 6975P-C).", "Our DFT code, r²SCAN DFPT permittivity and Born charges with their ground state (12 atoms, 3×3×3 k-mesh): 14 min on 4 vCPUs (Intel Xeon 6975P-C).", "Our DFT code, r²SCAN DFPT Γ-point phonons with their ground state (12 atoms, 3×3×3 k-mesh): 40 min on 16 vCPUs (Intel Xeon).", "pydefect, finite-size charge corrections, 14 runs: 2 to 5 s each on 4 vCPUs, summing to 51 s.", "Its runs, timed or not, include those on the perfect crystal, and the semilocal search for the defect's structures."]}}